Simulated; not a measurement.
{"formula": "TlZnGaBr4", "space_group": "P2_1/m", "property": "relaxed structure and formation energy", "method": {"name": "r²SCAN+rVV10", "program": "our DFT code"}, "notes": ["A learned potential took the relaxation's first steps, and DFT finished it. No distortion of lower symmetry was looked for, except any that an order of spins or orbitals brings, so the crystal may be unstable against one.", "The values with spin–orbit coupling rest on a further run, with no atom moved. All the others leave it out. In our tests on six compounds, our DFT code and VASP differed by 0.01 eV per atom on average in the coupling's effect on the formation energy.", "The hull is built from a list of measured and predicted phases of these elements, in the same method. Most of those were relaxed by a learned potential and then loosely by DFT, which in a few left the potential's cell as it was.", "Without spin–orbit coupling, which lowers free atoms of Tl, Pb, Bi and Po, the cohesive energy is too high.", "A label such as Br1 counts that element's sites, in the structure's order.", "Our list of phases has no other structure of this formula, so none was compared.", "Without spin–orbit coupling, the gap in r²SCAN+rVV10 of a halide of Tl or Pb is typically about 10% too narrow.", "With spin–orbit coupling a gap in r²SCAN+rVV10 is usually too narrow, so it needn't be nearer the real one than the gap without."], "values": {"formation_energy_eV_per_atom": -0.848, "energy_above_hull_meV_per_atom": 62, "cohesive_energy_eV_per_atom": 2.7, "band_gap_eV": 3.29, "gap_is_direct": true, "least_direct_gap_eV": 3.29, "density_g_per_cm3": 5.1, "volume_Å3_per_atom": 30.68, "magnetic_order": "none", "formation_energy_with_spin_orbit_eV_per_atom": -0.819, "band_gap_with_spin_orbit_eV": 3.09, "least_direct_gap_with_spin_orbit_eV": 3.09, "dimensions_of_bonding": 3, "is_polar": false, "nearest_neighbours_Å": {"Zn–Br": 2.4, "Ga–Br": 3.01, "Tl–Br": 3.28}, "neighbours": {"Tl": "8 Br (6 at 3.28 to 3.35 and 2 at 3.80 Å) [1 more Br at 4.45 Å]", "Zn": "4 Br at 2.40 Å [ZnBr₄ tetrahedron, angles 103 to 111°]", "Ga": "6 Br at 3.01 to 3.31 Å [GaBr₆ trigonal prism; 2 more Br at 3.84 Å]", "Br1": "1 Zn at 2.40 Å, 1 Ga at 3.01 Å and 1 Tl at 3.28 Å", "Br2": "1 Zn at 2.40 Å, 1 Ga at 3.10 Å and 3 Tl (1 at 3.32 and 2 at 3.80 Å)", "Br3": "1 Zn at 2.40 Å, 2 Ga at 3.22 and 3.31 Å and 2 Tl at 3.35 Å"}, "shortest_distances_of_other_pairs_Å": {"Zn–Ga": 3.68, "Tl–Zn": 3.83}, "lowest_mixture_of_other_formulas": [{"formula": "TlGaBr3", "space_group": "P2_1/c", "share_of_atoms": 0.357, "formation_energy_eV_per_atom": -0.938, "structure_is_from": "Alexandria"}, {"formula": "ZnBr2", "space_group": "I4_1/acd", "share_of_atoms": 0.321, "formation_energy_eV_per_atom": -1.011, "structure_is_from": "the Materials Project"}, {"formula": "Tl2ZnBr4", "space_group": "P2_1/m", "share_of_atoms": 0.25, "formation_energy_eV_per_atom": -0.998, "structure_is_by_analogy": true}, {"formula": "Ga", "share_of_atoms": 0.071}], "energy_above_that_mixture_meV_per_atom": 62}, "structure": {"cell": {"a": 6.919, "b": 7.279, "c": 9.013, "beta": 108.9}, "sites": [["Tl", "2e", 0.2586, 0.25, 0.0678], ["Zn", "2e", 0.7893, 0.25, 0.6964], ["Ga", "2e", 0.2278, 0.25, 0.5471], ["Br", "2e", 0.585, 0.25, 0.4249], ["Br", "2e", 0.5811, 0.25, 0.8632], ["Br", "4f", -0.0168, 0.0089, 0.2449]], "relaxed_in": "r²SCAN+rVV10", "before_relaxation": {"source": "a calculated one from the Alexandria database", "space_group": "P2_1/m", "cell": {"a": 7.344, "b": 7.572, "c": 9.065, "beta": 108.26}, "sites": [["Tl", "2e", 0.2493, 0.25, 0.0584], ["Zn", "2e", 0.7707, 0.25, 0.6907], ["Ga", "2e", 0.2328, 0.25, 0.5436], ["Br", "2e", 0.5672, 0.25, 0.4213], ["Br", "2e", 0.572, 0.25, 0.8602], ["Br", "4f", 0.0122, 0.0031, 0.2539]]}}, "notes_on_the_results": {"notes": ["Through its 8 Br, Tl shares faces with 2 Ga, edges with 4 Tl and 3 Zn, and corners with 2 Tl, 2 Zn and 6 Ga. Through its 4 Br, Zn shares edges with 3 Tl and 2 Ga, and corners with 2 Tl and 2 Ga. Through its 6 Br, Ga shares faces with 2 Tl, edges with 2 Zn and 2 Ga, and corners with 6 Tl and 2 Zn.", "The formation energy is relative to hcp Tl, hcp Zn, α-Ga and solid Br₂.", "No moments survive from a start with parallel spins.", "The band gap is direct, at the zone-boundary point k = (0.5, 0, 0). Here k is in the reciprocal axes of the conventional cell."], "on_the_method": {"known_error": "On compounds with a large volume per atom in our tests, it missed measured formation enthalpies by 0.06 eV per atom and volumes by 1.7% on average. Its competing phases and elements may have used any of our builds. Put on one zero, their energies agreed within 0.13 meV per atom in nine of ten, but about one magnetic run in fifty ended in another state."}}, "run_times": {"relaxation_and_ground_state": ["The learned potential PET-MAD, first guess at the structure, which DFT may not use (14 atoms): 9 s on 4 vCPUs (AMD EPYC).", "Our DFT code, r²SCAN+rVV10 single point, 2 runs (14 atoms): 10 s (16 k-points) and 26 s (24 k-points, spin-polarised) on 4 vCPUs (Intel Xeon).", "Our DFT code, r²SCAN+rVV10 relaxation, 2 runs (14 atoms): 11 s (100 k-points, 2 steps) and 16 s (24 k-points, 10 steps) on 16 vCPUs (Intel Xeon).", "Our DFT code, r²SCAN+rVV10 single point with band energies, 2 runs (14 atoms, 24 k-points): 4 s (bands at 16 k-points) and 7 s (bands at 76 k-points) on 16 vCPUs (Intel Xeon).", "Our DFT code, r²SCAN+rVV10 single point with band energies (14 atoms, 24 k-points, bands at 11 k-points): 16 s on 4 vCPUs (Intel Xeon).", "Our DFT code, r²SCAN+rVV10+SOC single point with band energies, 2 runs (14 atoms, 16 k-points): 11 s (with a search for the band edges over many further k-points) and 12 s (bands at 13 k-points) on 16 vCPUs.", "Together these used 20 vCPU-minutes."]}}